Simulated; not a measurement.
{"formula": "FeIn2TeSe3", "space_group": "P1", "property": "band gap and magnetic moments under pressure", "method": {"name": "r²SCAN+rVV10, from cells of slightly less and more volume with the shape and atoms relaxed, at 0 K", "program": "dft", "known_error": "In our tests of r²SCAN on nine mostly stiff crystals without moments, the gap's dE/d ln V was on average 1.0 eV from the measured one and its dE/dP 7 meV per GPa, though a soft crystal's error per GPa can be many times that, and those tests say nothing of a magnet's slopes."}, "notes": ["The slopes leave out spin–orbit coupling, which can change them.", "The remaining notes are on the crystal's structure and ground state.", "Without a U, the gap in r²SCAN+rVV10 of a compound with moments on an open d shell can be several times too narrow.", "r²SCAN+rVV10 can choose the wrong magnetic order, or give one to a crystal that really has none."], "caution": "Some of these results are doubtful; see the notes after them.", "values": {"gap_slope_with_pressure_meV_per_GPa": -11.8, "gap_slope_with_log_volume_eV": 0.39, "least_direct_gap_slope_with_log_volume_eV": 0.04, "log_moment_slope_with_log_volume": 0.1, "hydrostatic_bulk_modulus_GPa": 32.9}, "structure": {"cell": {"a": 5.847, "b": 5.906, "c": 7.069, "alpha": 113.87, "beta": 113.42, "gamma": 90.78}, "sites": [["Fe", "1a", 0, 0, 0], ["In", "1a", 0.5098, 0.477, 0.9864], ["In", "1a", 0.7405, 0.2202, 0.4761], ["Te", "1a", 0.1338, 0.6439, 0.7159], ["Se", "1a", 0.3543, 0.3721, 0.2472], ["Se", "1a", 0.6225, 0.0757, 0.7346], ["Se", "1a", 0.9102, 0.8516, 0.2459]], "relaxed_in": "r²SCAN+rVV10", "starting_structure": "a calculated one from the Open Quantum Materials Database"}, "ground_state": {"method": "r²SCAN+rVV10", "program": "dft", "energy_above_hull_meV_per_atom": 36, "band_gap_eV": 0.55, "band_gap_with_spin_orbit_eV": 0.54, "magnetic_order": "antiferromagnetic"}, "notes_on_the_results": {"notes": ["With 2% less and more volume (steps of 0.02 in ln V), and the shape and atoms relaxed, in the same magnetic order, the pressure changes by +0.69 and −0.63 GPa, which is a bulk modulus of 32.9 GPa. Each 1% of volume changes a by 0.36%, b by 0.30% and c by 0.26%, and the angles too.", "The r²SCAN+rVV10 gap changes by −8 meV when squeezed and by +7 meV when stretched, so dE/d ln V is 0.39 eV and dE/dP is −11.8 meV per GPa.", "The least direct gap changes by −1 meV when squeezed and by +1 meV when stretched, so its dE/d ln V is 0.04 eV and its dE/dP is −1.2 meV per GPa.", "The integral of the spin density's size, which is 0.56 μB per atom, changes by −0.21% when squeezed and by +0.20% when stretched, so d ln m/d ln V is 0.10.", "A slope of under 1 eV in the volume is within the method's error, so even its sign is unsure."]}, "run_times": {"this_property": ["r²SCAN+rVV10 relaxation in a fixed cell, 9 runs (14 atoms, 120 k-points, spin-polarised): from 52 s (1 step) to 2.2 min (5 steps) on 16 vCPUs (AMD EPYC), summing to 15 min.", "r²SCAN+rVV10 single point with band energies, 3 runs (14 atoms, 120 k-points, bands at 78 k-points, spin-polarised): 59 to 83 s each on 16 vCPUs (AMD EPYC), summing to 3.4 min.", "Together these used 5.0 vCPU-hours."]}}